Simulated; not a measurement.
{"formula": "LiNbO3", "space_group": "R3m", "property": "band gap", "method": {"name": "HSE06, without phonons or spin–orbit coupling, but for the values that name the coupling", "program": "dft"}, "notes": ["HSE06's band edges were sought on its k-mesh, at points where the ground state's bands lie at or near their edges, and where its own levels pointed to a narrower gap. So a place that symmetry doesn't fix is usually taken from those bands, and is only rough.", "Coordinates of k are in the reciprocal axes of the conventional cell."], "structure": {"cell": {"a": 5.523, "c": 7.054}, "sites": [["Li", "3a", 0, 0, 0], ["Nb", "3a", 0, 0, 0.3956], ["O", "9b", 0.1604, 0.8396, 0.184]], "relaxed_in": "r²SCAN", "starting_structure": "a calculated one from the Alexandria database"}, "values": {"band_gap_eV": 4.22, "gap_type": "indirect", "valence_top_at": "zone-boundary point k = (0, 0, 1.5)", "conduction_bottom_at": "near k = (0.14, 0, 0.14)", "least_direct_gap_eV": 5.24, "least_direct_gap_at": "near k = (0.14, 0, 0.14)", "band_gap_with_spin_orbit_eV": 4.19}, "measured": ["Measured on LiNbO3 (R3c): band gap 4.0 eV (approximate value).", "Measured on LiNbO3 (trigonal, R3c): band gap 4.0 eV.", "Measured on LiNbO3 (R3c): optical gap 3.85 eV (optical absorption).", "Measured on LiNbO3 (R3c): smallest direct gap 4.12 eV (optical absorption).", "Measured on LiNbO3 (R3c): smallest direct gap 4.0 eV (single crystal, 298 K, direct transition)."], "ground_state": {"method": "r²SCAN", "program": "dft", "energy_above_hull_meV_per_atom": 102, "band_gap_eV": 3.25, "magnetic_order": "none"}, "notes_on_the_results": {"notes": ["The gap with spin–orbit coupling is HSE06's, less the 0.03 eV that the coupling takes from the gap in r²SCAN on this structure.", "The remaining notes are on the crystal's structure and ground state.", "The crystal lies 102 meV per atom above another structure of this formula, a measured one (COD 2101175) in space group R3c."], "on_the_method": {"known_error": "In our tests on 35 oxides of early transition metals to which it gave over 4 eV, HSE06's gap was always wider than the measured one, mostly an edge of absorption, by 1.0 eV on average."}}, "run_times": {"this_property": ["HSE06 single point with band energies (5 atoms, 108 k-points, bands at 3 k-points): 11 s on 16 vCPUs (Intel Xeon).", "r²SCAN+SOC single point with band energies (5 atoms, 128 k-points, with a search for the band edges over many further k-points): 29 s on 4 vCPUs (Intel Xeon).", "Together these used 4.9 vCPU-minutes.", "Of these, the runs added for a study of the band edges with spin–orbit coupling (methods run: r²SCAN+SOC) used 1.9 vCPU-minutes.", "A calculation may also rest on runs that weren't added for it."]}}